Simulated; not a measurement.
{"material": "amorphous SiO₂/largely crystalline HfO₂ with an oxide layer of 50% Ca and 50% Sn", "family": "dipole layers between amorphous silica and largely crystalline hafnia", "design": {"dopant": "Sn", "codopant": "Ca", "share": 50}, "added_cations_1e14_per_cm2": {"Ca": 3.63, "Sn": 3.63}, "method": "Learned potentials made this structure. NEP89 quenched the two films, and PET-MAD relaxed them, and then, with every mass set to 25 u, melted the middle of the stack at 5000 K, held it at 3200 K for 4.5 ps, cooled it to 1400 K in 9 ps and then to 100 K, and relaxed it. r²SCAN at 500 eV (PAW, Γ point, dipole correction) then relaxed it for up to 12 steps, towards 0.12 eV/Å. Atoms tagged 0 stayed where the potentials put them, and those tagged 2 moved as one body. The undoped stacks' and crystalline oxides' values were calculated beforehand in the DFT code, with the same PAW files. A threshold shift is the vacuum step of a blank, which is the same stack with a layer of HfO₂, less this stack's.", "check_against_measurements": "This method missed its check: for six elements, differences between mean shifts were 0.32 V off, where 0.25 was allowed and predicting no change gives 0.44. That supports a large change's direction, and not its size. The other quantities are unchecked. No measured shift was compared for Ca. No measured shift was compared for Sn.", "limits": "There is no silicon channel, gate metal or fixed charge, and the layer was put at the interface by hand. The potentials have no explicit long-range electrostatics. PET-MAD's energies favour large dipoles more than r²SCAN's do, so it probably exaggerates differences between layers. The slab's free faces can set its gap. The melt's height is fixed by an assumed volume for each oxide, which the added thickness mostly repeats.", "note": "This is one small glass. Its step scatters from glass to glass by 0.6 to 1.2 V, depending on the layer, so only the mean of many is a prediction. A state's shares are as the DFT code divides it among the atoms, and another division would give other shares.", "zero_of_the_shifts": "The blank only adds HfO₂ to HfO₂, which should shift nothing, yet its vacuum step lies 0.26 ± 0.05 V from that of the stack with no layer, for an unknown cause. So the zero of these shifts is unsure by about that much, and those from the blank were mostly more negative than the measured ones.", "threshold_shift_of_all_cells_V": {"mean": -0.522, "standard_error": 0.074, "cells": 123, "mean_from_the_stack_with_no_layer": -0.273}, "r2SCAN": {"vacuum_step_hafnia_less_silica_eV": 0.92, "slab_gap_eV": 0.269, "highest_filled_state_shares": {"O": 0.95, "Si": 0.0, "Hf": 0.05, "Ca": 0.0, "Sn": 0.0}, "lowest_empty_state_shares": {"O": 0.54, "Si": 0.04, "Hf": 0.0, "Ca": 0.01, "Sn": 0.41}, "threshold_shift_V": -2.285, "largest_force_left_eV_per_angstrom": 1.946, "dopants": {"Ca": {"effective_coordination_number": 5.4, "oxygen_bond_angstrom": 2.42, "share_of_its_oxygens_on_Si": 1.0, "share_of_its_oxygens_on_Hf": 0.0}, "Sn": {"effective_coordination_number": 4.87, "oxygen_bond_angstrom": 2.062, "share_of_its_oxygens_on_Si": 0.4, "share_of_its_oxygens_on_Hf": 0.55}}, "Si_O_Si_bridges": 40, "oxygens_on_one_Si": 16, "O_O_bonds": 0}, "structure_from_the_learned_potentials": {"cell_angstrom": [10.5, 10.5, 29.0], "elements": "O O O O O Si Si O Si Si Si Si O O O O O O Si O O O Si O Si Si O Si Si O O O O O O Si O O O O Si O O O O Si Si Si O O O Si Si Si O O O O O O O Si O O O Si O O Si Si O O Hf O O O Hf Hf O O O O Hf O O Hf O O Hf O Hf O O O Hf O O O O O Hf Hf O O O O O O O Hf O O O O O O O Hf Hf Hf Hf O O O O O Hf O O Hf Hf O O Hf Hf O O Hf Hf O Hf Hf O O O O Ca Sn O Sn Sn O Ca O O O O O O O O Sn Ca Ca", "tags": "00011101110100101100001110110011101000110001010010101100001001111000111112211211212111211122221112222112222221121112112221112222221211211211122111111111111111111111", "positions_angstrom": [[0.65, 7.372, 8.622], [7.923, 1.244, 8.851], [8.606, 9.774, 5.838], [3.009, 1.382, 13.817], [3.007, 9.121, 10.116], [8.028, 6.427, 9.97], [7.054, 9.508, 6.281], [6.998, 6.428, 11.174], [8.14, 2.809, 9.225], [1.936, 6.925, 12.576], [3.577, 5.791, 7.213], [3.262, 9.5, 11.723], [9.646, 9.429, 8.146], [1.666, 3.479, 5.286], [8.896, 7.845, 10.165], [0.365, 2.667, 7.384], [1.201, 4.213, 10.111], [3.611, 4.238, 10.955], [6.63, 6.561, 7.016], [2.725, 1.775, 6.908], [2.504, 6.864, 6.614], [7.392, 6.573, 8.461], [4.466, 2.044, 13.727], [2.275, 0.399, 11.468], [6.97, 2.654, 14.836], [6.426, 0.661, 8.588], [5.572, 0.51, 9.937], [10.172, 4.095, 10.633], [10.016, 9.482, 6.578], [9.395, 3.806, 5.513], [9.626, 2.741, 9.898], [9.227, 5.313, 10.101], [4.804, 9.721, 12.078], [0.58, 0.2, 6.394], [9.43, 9.69, 17.636], [1.262, 1.297, 7.397], [8.175, 3.65, 7.826], [7.003, 2.709, 5.587], [7.146, 3.262, 10.382], [2.599, 8.423, 12.692], [0.353, 3.848, 6.237], [1.536, 0.612, 8.826], [5.041, 6.431, 7.305], [5.104, 1.765, 12.21], [3.737, 4.37, 6.467], [8.286, 7.795, 15.546], [5.783, 1.675, 5.896], [3.136, 2.977, 5.902], [10.264, 3.676, 12.177], [4.432, 2.27, 5.169], [0.411, 6.918, 13.058], [7.929, 3.869, 6.24], [2.555, 5.139, 10.187], [1.753, 10.169, 10.077], [6.676, 9.743, 7.854], [6.801, 7.912, 6.111], [5.627, 1.62, 7.531], [6.175, 0.134, 5.454], [3.975, 5.215, 15.661], [0.434, 5.36, 6.854], [0.163, 8.031, 6.161], [10.135, 8.446, 9.324], [0.386, 9.376, 10.41], [7.299, 0.123, 11.974], [0.44, 0.415, 14.789], [0.928, 6.899, 7.067], [2.892, 5.455, 8.644], [7.207, 5.324, 6.129], [5.797, 0.433, 11.551], [3.148, 4.647, 14.427], [4.199, 3.676, 13.57], [2.84, 5.924, 13.471], [10.36, 2.733, 18.5], [1.537, 0.218, 21.818], [10.282, 8.323, 23.828], [6.554, 6.727, 20.251], [6.578, 7.689, 18.401], [3.285, 1.635, 22.302], [5.606, 1.712, 14.796], [10.184, 1.412, 20.114], [6.786, 0.265, 23.773], [6.889, 7.304, 16.319], [10.283, 6.883, 22.305], [4.703, 6.536, 18.029], [3.328, 1.359, 20.174], [8.491, 5.349, 19.649], [5.033, 7.998, 22.014], [3.316, 9.37, 20.055], [1.585, 10.44, 19.71], [6.894, 1.356, 20.153], [5.034, 9.471, 23.403], [8.545, 5.469, 21.819], [3.284, 0.266, 23.774], [8.531, 7.995, 22.017], [3.265, 2.584, 18.423], [1.611, 6.621, 18.151], [10.414, 6.653, 20.126], [6.78, 8.324, 23.831], [5.034, 2.749, 22.011], [6.785, 5.514, 23.774], [5.034, 4.221, 23.402], [1.554, 5.242, 19.682], [5.121, 1.422, 18.294], [10.287, 5.514, 23.778], [3.284, 5.516, 23.776], [3.285, 8.325, 23.829], [8.545, 0.218, 21.819], [1.536, 5.468, 21.819], [10.286, 0.263, 23.776], [10.438, 7.923, 18.317], [10.294, 4.203, 19.987], [8.534, 2.746, 22.016], [3.317, 6.619, 20.2], [10.325, 9.322, 19.91], [8.612, 3.808, 18.291], [1.533, 7.996, 22.018], [8.254, 6.947, 14.125], [5.731, 5.254, 16.606], [3.282, 6.886, 22.303], [6.782, 6.885, 22.305], [1.534, 9.471, 23.404], [7.086, 3.517, 13.477], [1.696, 9.122, 18.073], [3.196, 2.314, 16.429], [5.039, 0.222, 21.818], [10.286, 3.074, 23.826], [8.534, 9.47, 23.404], [6.782, 3.075, 23.827], [1.537, 2.746, 22.014], [1.536, 4.22, 23.403], [8.653, 0.011, 19.526], [3.286, 3.074, 23.828], [4.923, 9.006, 18.162], [5.08, 5.202, 19.709], [6.783, 1.636, 22.303], [3.347, 4.104, 19.905], [1.554, 1.341, 18.335], [8.537, 4.22, 23.403], [5.096, 10.483, 19.658], [6.741, 4.003, 20.128], [6.818, 2.711, 18.533], [10.285, 1.633, 22.302], [5.035, 5.471, 21.817], [6.825, 3.578, 16.167], [5.016, 3.889, 18.009], [6.962, 9.385, 19.53], [2.075, 2.81, 12.126], [9.98, 5.71, 14.522], [1.776, 3.762, 14.463], [9.31, 0.458, 16.031], [3.229, 7.906, 18.588], [10.385, 2.27, 16.475], [7.951, 8.374, 12.44], [8.562, 7.216, 18.644], [1.532, 3.845, 18.175], [6.859, 5.545, 18.207], [8.238, 1.653, 14.783], [8.32, 1.34, 17.948], [9.703, 7.288, 16.235], [2.137, 6.48, 11.016], [8.292, 9.365, 15.118], [1.617, 1.882, 15.424], [8.51, 2.128, 12.411], [5.806, 4.388, 11.753]]}, "structure_after_r2SCAN": {"cell_angstrom": [10.5, 10.5, 29.0], "elements": "O O O O O Si Si O Si Si Si Si O O O O O O Si O O O Si O Si Si O Si Si O O O O O O Si O O O O Si O O O O Si Si Si O O O Si Si Si O O O O O O O Si O O O Si O O Si Si O O Hf O O O Hf Hf O O O O Hf O O Hf O O Hf O Hf O O O Hf O O O O O Hf Hf O O O O O O O Hf O O O O O O O Hf Hf Hf Hf O O O O O Hf O O Hf Hf O O Hf Hf O O Hf Hf O Hf Hf O O O O Ca Sn O Sn Sn O Ca O O O O O O O O Sn Ca Ca", "tags": "00011101110100101100001110110011101000110001010010101100001001111000111112211211212111211122221112222112222221121112112221112222221211211211122111111111111111111111", "positions_angstrom": [[0.65, 7.372, 8.622], [7.923, 1.244, 8.851], [8.606, 9.774, 5.838], [3.082, 1.454, 13.909], [3.079, 9.182, 10.086], [7.987, 6.494, 9.978], [7.054, 9.508, 6.281], [6.927, 6.488, 11.159], [8.14, 2.82, 9.224], [2.266, 6.947, 12.474], [3.577, 5.791, 7.213], [3.344, 9.559, 11.684], [9.646, 9.429, 8.146], [1.666, 3.479, 5.286], [8.876, 7.899, 10.169], [0.365, 2.667, 7.384], [1.189, 4.339, 10.213], [3.64, 4.182, 10.91], [6.63, 6.561, 7.016], [2.725, 1.775, 6.908], [2.504, 6.864, 6.614], [7.392, 6.573, 8.461], [4.546, 2.104, 13.826], [2.324, 0.433, 11.472], [7.153, 2.692, 14.747], [6.426, 0.661, 8.588], [5.571, 0.576, 9.944], [10.161, 4.229, 10.697], [10.016, 9.482, 6.578], [9.395, 3.806, 5.513], [9.603, 2.828, 10.022], [9.192, 5.387, 10.135], [4.898, 9.709, 12.045], [0.58, 0.2, 6.394], [9.639, 9.786, 17.482], [1.262, 1.297, 7.397], [8.175, 3.65, 7.826], [7.003, 2.709, 5.587], [7.13, 3.262, 10.362], [2.691, 8.504, 12.686], [0.353, 3.848, 6.237], [1.536, 0.612, 8.826], [5.041, 6.431, 7.305], [5.126, 1.758, 12.288], [3.737, 4.37, 6.467], [8.732, 7.55, 15.129], [5.783, 1.675, 5.896], [3.136, 2.977, 5.902], [10.238, 3.892, 12.298], [4.432, 2.27, 5.169], [0.691, 6.713, 12.821], [7.929, 3.869, 6.24], [2.62, 5.136, 10.17], [1.793, 10.188, 10.082], [6.676, 9.743, 7.854], [6.801, 7.912, 6.111], [5.627, 1.62, 7.531], [6.175, 0.134, 5.454], [4.348, 5.504, 15.519], [0.434, 5.36, 6.854], [0.163, 8.031, 6.161], [10.15, 8.459, 9.332], [0.442, 9.366, 10.414], [7.351, 0.14, 11.92], [0.667, 0.44, 14.882], [0.928, 6.899, 7.067], [2.892, 5.455, 8.644], [7.207, 5.324, 6.129], [5.833, 0.477, 11.553], [3.364, 4.777, 14.5], [4.224, 3.707, 13.532], [3.227, 6.01, 13.37], [10.728, 3.108, 18.23], [2.003, 0.577, 21.581], [10.747, 8.682, 23.591], [7.069, 7.053, 19.987], [7.112, 7.958, 18.145], [3.75, 1.994, 22.064], [5.742, 1.829, 14.85], [10.688, 1.776, 19.782], [7.251, 0.624, 23.536], [7.327, 7.34, 15.979], [10.748, 7.242, 22.068], [5.184, 6.855, 17.778], [3.594, 1.784, 19.895], [8.88, 5.594, 19.431], [5.498, 8.357, 21.777], [3.81, 9.759, 19.783], [2.062, 10.799, 19.48], [7.335, 1.656, 19.9], [5.499, 9.83, 23.166], [9.01, 5.828, 21.582], [3.749, 0.625, 23.537], [8.996, 8.354, 21.78], [3.732, 2.996, 18.212], [2.058, 6.987, 17.971], [10.941, 6.996, 19.977], [7.245, 8.683, 23.594], [5.499, 3.108, 21.774], [7.251, 5.873, 23.536], [5.5, 4.58, 23.165], [1.99, 5.589, 19.485], [5.476, 1.689, 18.06], [10.752, 5.874, 23.541], [3.75, 5.875, 23.539], [3.75, 8.684, 23.592], [9.01, 0.577, 21.582], [2.002, 5.827, 21.582], [10.752, 0.622, 23.539], [10.906, 8.28, 18.353], [10.708, 4.547, 19.697], [9.0, 3.106, 21.779], [3.804, 6.98, 19.957], [10.818, 9.713, 19.781], [8.971, 4.046, 18.078], [1.999, 8.355, 21.781], [8.556, 6.591, 13.751], [6.122, 5.488, 16.395], [3.748, 7.245, 22.066], [7.247, 7.244, 22.068], [2.0, 9.83, 23.167], [7.209, 3.51, 13.354], [2.128, 9.469, 17.875], [3.425, 2.891, 16.048], [5.504, 0.581, 21.581], [10.751, 3.433, 23.588], [9.0, 9.829, 23.166], [7.248, 3.434, 23.59], [2.002, 3.105, 21.777], [2.002, 4.579, 23.166], [9.094, 0.298, 19.335], [3.752, 3.433, 23.591], [5.46, 9.29, 17.921], [5.527, 5.554, 19.502], [7.249, 1.996, 22.066], [3.787, 4.458, 19.668], [1.993, 1.618, 17.799], [9.003, 4.579, 23.166], [5.623, 10.756, 19.416], [7.169, 4.288, 19.913], [7.217, 2.983, 18.292], [10.751, 1.992, 22.065], [5.501, 5.83, 21.58], [7.185, 3.738, 15.987], [5.415, 4.162, 17.806], [7.452, 9.649, 19.335], [2.24, 2.89, 12.198], [10.373, 5.472, 14.068], [1.766, 4.223, 14.479], [9.481, 0.471, 15.882], [3.716, 8.243, 18.337], [10.582, 2.596, 16.197], [7.825, 8.378, 12.394], [9.106, 7.355, 18.244], [1.96, 4.142, 17.973], [7.229, 5.766, 18.013], [8.342, 1.575, 14.634], [8.61, 1.493, 17.645], [10.101, 6.746, 15.653], [2.46, 6.574, 10.906], [8.888, 9.097, 14.697], [1.827, 1.909, 15.598], [8.542, 2.088, 12.255], [5.79, 4.386, 11.736]]}, "run_times": ["melt and quench of 2 cells with the learned potential PET-MAD, 64 runs (164 atoms): 2,916 to 5,098 s each on 4 vCPUs (AMD EPYC, Intel Xeon).", "r²SCAN relaxation, 128 runs (164 atoms): 119 to 1,020 s each on 16 vCPUs (AMD EPYC, Intel Xeon).", "HSE06 single point, 2 runs (164 atoms): 821 to 843 s each on 16 vCPUs (Intel Xeon)."]}